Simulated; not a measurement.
{"formula": "BaLaSe2F", "space_group": "P4/nmm", "property": "refractive index and optical absorption", "method": {"name": "r²SCAN+rVV10 by independent particles, moved to HSE06's gap, without excitons, local fields, phonons or spin–orbit coupling", "program": "dft", "known_error": "In our tests on 54 crystals with direct gaps over 1.2 eV, it missed the refractive index measured below the gap by 3% on average, while Abbe numbers were about a quarter too high, and absorption near the edge was often only half the measured."}, "notes": ["r²SCAN+rVV10 misplaces the f levels of La, so the transitions from or to them are unreliable."], "caution": "Some of these results are doubtful; see the notes after them.", "structure": {"origin_choice": 2, "cell": {"a": 4.346, "c": 14.874}, "sites": [["Ba", "2c", 0.25, 0.25, 0.1003], ["La", "2c", 0.25, 0.25, 0.6222], ["Se", "2c", 0.25, 0.25, 0.406], ["Se", "2c", 0.25, 0.25, 0.8049], ["F", "2a", 0.75, 0.25, 0]], "relaxed_in": "r²SCAN+rVV10", "starting_structure": "a calculated one from the Alexandria database"}, "values": {"refractive_index_at_long_wavelengths": 2.3, "electronic_permittivity": 5.29, "refractive_index_at_589_nm": 2.44, "refractive_index_at_589_nm_by_polarisation": {"across c": 2.38, "along c": 2.54}, "birefringence_at_long_wavelengths": 0.111, "birefringence_at_589_nm": 0.155, "abbe_number": null, "onset_of_direct_absorption_at_1_per_μm_eV": 2.71, "onset_above_band_gap_eV": 1.81, "onset_of_direct_absorption_at_10_per_μm_eV": 3.15, "direct_absorption_at_589_nm_per_μm": 0.32, "efficiency_of_an_ideal_solar_cell_0.5_μm_thick_by_direct_absorption_percent": 10.1}, "ground_state": {"method": "r²SCAN+rVV10", "program": "dft", "energy_above_hull_meV_per_atom": 115, "magnetic_order": "none"}, "notes_on_the_results": {"notes": ["Every transition is moved up by 0.37 eV, which makes the least direct gap 0.90 eV, as in HSE06. That is also its band gap.", "The transition across r²SCAN+rVV10's least direct gap, at Γ, is forbidden or nearly so: its Kane energy 2|p|²/m is under 0.01 eV. The first transition at that point whose mean Kane energy is 1 eV or more lies 1.91 eV higher.", "Direct absorption that is under 1 per μm, but can still matter in a thick piece, begins at the least direct gap of 0.90 eV.", "Some polarisation reaches 1 per μm at 2.70 eV, and at 3.09 eV all of them do, a spread of 0.39 eV. By axis, it is first reached at 2.70 eV across c and 3.09 eV along c.", "Up to 8 eV, the mean ε₂, smoothed by 0.1 eV, has peaks of 3.3 at 3.6 eV, 8.8 at 4.8 eV, 6.9 at 6.3 eV and 6.6 at 7.5 eV.", "Light of 589 nm lies above the direct gap, so the index there is the real part of a complex one, which we haven't tested and which can change fast with the wavelength. The mean index rises by 0.1787 from 656 to 486 nm, for an Abbe number of 8.1, which doesn't count, since the crystal absorbs at or near those wavelengths.", "Sunlight (AM1.5G) offers 52.1 mA/cm² above the band gap of 0.90 eV, of which a film 500 nm thick on a mirror, with no reflection at its front, absorbs 18.7. With only the radiative loss of a perfect absorber with that gap, a film's efficiency would be 10.1%.", "Spin–orbit coupling, which is left out, narrows the least direct gap by 0.14 eV, and may move the onsets by as much.", "The onsets share the error of HSE06's gap. In our tests on 27 semiconductors to which it gave under 1 eV, HSE06 missed the measured gap by 0.2 eV on average.", "The remaining notes are on the crystal's structure and ground state.", "At its size, the gap in r²SCAN+rVV10 is typically 20 to 40% too narrow, by our tests, and can be under half the real one."]}, "run_times": {"this_property": ["HSE06 single point with band energies (10 atoms, 50 k-points, bands at 3 k-points): 20 s on 16 vCPUs (AMD EPYC).", "r²SCAN+rVV10 single point with independent-particle optics (10 atoms, 128 k-points, 145 bands, k·p interpolation between the k-points): 69 s on 4 vCPUs (AMD EPYC).", "r²SCAN+rVV10 single point with independent-particle optics (10 atoms, 128 k-points, 1 k-point for the optics, 50 empty bands): 43 s on 4 vCPUs (Intel Xeon).", "Together these used 13 vCPU-minutes."]}}